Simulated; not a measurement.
{"formula": "CaSnO3", "space_group": "R-3", "property": "Seebeck coefficient against doping and temperature", "of": {"carriers": "holes"}, "method": {"name": "Boltzmann equation at a constant relaxation time, on HSE06's bands with spin–orbit coupling", "program": "The DFT code and BoltzTraP2 26.3.1", "known_error": "In our only tests with gaps over 1 eV in r²SCAN, on three oxides and TiCoSb, whose gaps reach 2.2 eV, it fell short of all 14 measured coefficients, typically by a third. Our tests had bands that were fitted to HSE06's levels at fewer k-points."}, "notes": ["Each mass is that of one parabolic band with as many holes and the same conductivity or Seebeck coefficient.", "The values without an axis are for grains of all orientations side by side.", "While one sign of carrier conducts, the coefficient depends on how the relaxation time changes with energy, and not on its length. The second set of values has scattering in proportion to the density of states, which in doped crystals missed measurements by more, nearly always falling short, and sometimes had the wrong sign.", "Doping only moves the Fermi level in the static crystal's bands, which is crude at 10²¹ per cm³. Phonon drag and polarons are left out, and whether the crystal can be so doped or so heated isn't calculated.", "The remaining notes are on the crystal's structure and ground state.", "A real form can lie above another if it is made at high pressure or temperature. DFT can also misrank two forms, as r²SCAN puts rutile above anatase, and hcp Co above bcc.", "The gap in r²SCAN is typically 20 to 30% too narrow, by our tests."], "caution": "Some of these results are doubtful; see the notes after them.", "structure": {"cell": {"a": 5.502, "c": 15.3}, "sites": [["Ca", "6c", 0, 0, 0.1376], ["Sn", "6c", 0, 0, 0.3456], ["O", "18f", 0.0195, 0.3885, 0.924]], "relaxed_in": "r²SCAN", "starting_structure": "a measured one from the Crystallography Open Database"}, "values": {"net_doping_per_cm3": [1e+18, 1e+19, 1e+20, 1e+21], "seebeck_coefficient_microvolt_per_K": {"300 K": [838, 640, 442, 246], "600 K": [884, 685, 487, 288], "900 K": [908, 710, 511, 312]}, "seebeck_coefficient_with_scattering_by_density_of_states_microvolt_per_K": {"300 K": [802, 604, 407, 217], "600 K": [876, 678, 480, 282], "900 K": [908, 710, 511, 313]}, "seebeck_coefficient_by_axis_microvolt_per_K": {"a": {"300 K": [840, 642, 444, 247], "600 K": [883, 685, 486, 287], "900 K": [906, 707, 509, 309]}, "c": {"300 K": [832, 633, 435, 239], "600 K": [886, 687, 489, 290], "900 K": [917, 718, 520, 321]}}, "conductivity_over_relaxation_time_1e18_per_ohm_m_s": {"300 K": [0.008, 0.08, 0.8, 7.7], "600 K": [0.0057, 0.057, 0.57, 5.5], "900 K": [0.0044, 0.044, 0.44, 4.3]}, "conductivity_over_relaxation_time_by_axis_1e18_per_ohm_m_s": {"a": {"300 K": [0.0092, 0.092, 0.91, 8.8], "600 K": [0.0065, 0.065, 0.65, 6.4], "900 K": [0.005, 0.05, 0.5, 4.9]}, "c": {"300 K": [0.0058, 0.058, 0.57, 5.5], "600 K": [0.004, 0.04, 0.4, 3.9], "900 K": [0.0032, 0.032, 0.32, 3.1]}}, "fermi_level_below_the_valence_band_top_eV": {"300 K": [-0.19, -0.13, -0.08, -0.01], "600 K": [-0.44, -0.32, -0.2, -0.08], "900 K": [-0.7, -0.52, -0.34, -0.16]}, "conductivity_mass_in_electron_masses": {"300 K": [3.5, 3.5, 3.5, 3.7], "600 K": [5.0, 5.0, 5.0, 5.1], "900 K": [6.4, 6.4, 6.4, 6.6]}, "seebeck_mass_in_electron_masses": {"300 K": [14, 14, 14, 14], "600 K": [10, 10, 10, 9.9], "900 K": [8.3, 8.3, 8.2, 8.1]}, "highest_power_factor_over_relaxation_time_1e10_W_per_m_K2_s": {"300 K": 46, "600 K": 46, "900 K": 42}, "doping_at_that_power_factor_per_cm3": {"300 K": 1e+21, "600 K": 1e+21, "900 K": 1e+21}, "seebeck_coefficient_at_that_power_factor_microvolt_per_K": {"300 K": 246, "600 K": 288, "900 K": 312}, "gap_of_these_bands_eV": 4.8}, "ground_state": {"method": "r²SCAN", "program": "dft", "energy_above_hull_meV_per_atom": 13, "magnetic_order": "none"}, "notes_on_the_results": {"notes": ["HSE06's levels were calculated at every k-point. A rough fit to them, from r²SCAN's bands, served only to choose the first of those k-points.", "The bands have a gap of 4.80 eV, against a gap of 3.80 eV in r²SCAN with spin–orbit coupling.", "Within 0.3 eV of their top, the valence bands have maxima at a point near k = (0.1, 0.26, 0.62) (6 valleys), at a point near k = (0.2, −0.1, 1.37) (one valley, 0.05 eV lower), at a point near k = (0.37, 0.01, 0.86) (6 valleys, 0.20 eV lower), at a point near k = (0.07, 0.33, 0.06) (6 valleys, 0.21 eV lower) and further off at other points. Here k is in the reciprocal axes of the conventional cell. Valleys with a barrier of under 15 meV between them count as one. Where two bands cross, the interpolation can make the crossing look like a valley.", "The sums count the calculated bands' states within 1.2 eV of the band edges, with BoltzTraP2's limit on the Fermi function's argument (fd._FD_XMAX) set to 60. For the second set, our script finds the mean squared velocity at each energy in bins of 0.005 meV, on up to eight randomly shifted k-meshes.", "BoltzTraP2 interpolated the bands from 312 k-points that symmetry leaves distinct, and misses further points near the edges by about 3 meV. As a check, the sums were repeated with those further points in the interpolation, with other random shifts. That changes the given tables of Seebeck coefficients and conductivities by 1% or less, with a coefficient's size taken as at least 86 μV/K and at most 500.", "The highest power factor is sought among the dopings of 10¹⁷ to 10²¹ per cm³ that give the coefficient the carriers' own sign, and leave the Fermi level within 0.5 eV of the gap. At 300, 600 and 900 K it is still rising at one of those limits.", "The remaining notes are on the crystal's structure and ground state.", "The crystal lies 13 meV per atom above another structure of this formula, a measured one (COD 9015404) in space group Pnma."]}, "run_times": {"this_property": ["r²SCAN+SOC single point with band energies, 6 runs (10 atoms, 4×4×4 k-mesh): from 6 s (bands at 15 k-points) to 17 s (bands at 134 k-points) on 16 vCPUs (AMD EPYC), summing to 71 s.", "r²SCAN+SOC single point with band energies (10 atoms, 4×4×4 k-mesh, bands at 6 k-points): 14 s on 4 vCPUs (AMD EPYC).", "Gaussian-process model of a hybrid's correction to the bands, 3 runs: 2 to 3 s each on 4 vCPUs (AMD EPYC), summing to 7 s.", "HSE06+SOC single point with band energies, 6 runs (10 atoms, 3×3×3 k-mesh, light settings): from 41 s (bands at 10 k-points) to 16 min (bands at 185 k-points) on 16 vCPUs, summing to 33 min.", "BoltzTraP2, band interpolation and Boltzmann transport, 2 runs (10 atoms, 12 bands): 22 s (312 irreducible k-points) and 23 s (352 irreducible k-points) on 4 vCPUs (Intel Xeon).", "BoltzTraP2, band interpolation and search for valleys (10 atoms, 12 bands, 312 irreducible k-points): 6 s on 4 vCPUs (Intel Xeon).", "Together these used 9.2 vCPU-hours."]}}